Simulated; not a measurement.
{"formula": "Rb4Pu3ZrS8", "space_group": "R-3m", "property": "orbital make-up of the electronic states", "method": {"name": "r²SCAN+rVV10, with Löwdin's projections of the states", "program": "our DFT code", "known_error": "In our tests on 61 crystals, our DFT code and VASP agreed within 0.05 eV on a centre and 1 point on a share nine times in ten, but another choice of orbitals often changes a share by 10 to 60% of itself, and typically moves a centre by 0.1 eV, or by 0.3 for an early metal's d and 0.7 for a metal's p."}, "notes": ["Our DFT code projects the states on free atoms' orbitals, made orthogonal by Löwdin's method, and our own script averages over energy, so counts and shares are approximate.", "A shell's centre is the mean energy of the middle 80% of its filled states, over all its element's atoms, and its marks are the means around their 10% and 90% points. Its count includes its share of the bonds, so a formally empty shell has one too.", "Energies are from the Fermi level, and states are counted down to −12 eV, or −17 for Rb 4p, Pu 6d, Zr 4d and S 3p. A shell may have gaps between its marks, so its centre is a mean and needn't be a level. Weight in a distant band can pull a mark far out, and the centre too.", "In reality the 5f states of Pu are much changed by spin–orbit coupling and by correlation, which are left out, so their figures are only a rough guide.", "Densities of states are of both spins, and are converged to about 5%, except beside narrow peaks and in dips. Those at the Fermi level are averaged over about 0.1 eV, so beside a steep edge they take in its tail.", "The empty d shell of Rb isn't projected on, though those of Ca, Sr and Ba are. So the other atoms' figures take in part of that weight, and can read up to about a fifth higher than they would beside one of those three.", "The rest of the states lies in shells that aren't named, such as most elements' outer s, or in no orbital, as between the atoms. Most metals' empty p shells aren't projected on, so their neighbours' counts and shares take in part of that weight.", "The d shell of Pu is wide enough to take in part of the neighbours' states, so its weight in the filled states and at the Fermi level can be too high.", "These states are calculated without spin–orbit coupling, which would split Rb 4p.", "The remaining notes are on the crystal's structure and ground state.", "A partly filled 5f shell has several states in r²SCAN, and a calculation can end in one that is up to 0.1 eV per atom above the lowest, with another gap and another ranking of the magnetic orders. In our tests, r²SCAN's volumes for metals with moments on plutonium ran from 6% too small to 10% too large.", "The ground state's moments on plutonium are the spins alone, without the orbital moments that spin–orbit coupling brings. The real moments on plutonium, and their order, may be quite different, and in many such metals they vanish.", "DFT can miss strong correlation in the 5f bands of plutonium, so the real states at the Fermi level may be quite different.", "r²SCAN+rVV10 can give a metal moments that are too large, or that the real one lacks, and can choose the wrong order."], "caution": "The crystal's structure or ground state is in some doubt; see the notes after the results.", "structure": {"cell": {"a": 8.149, "c": 22.733}, "sites": [["Rb", "3a", 0, 0, 0], ["Rb", "9e", 0.5, 0, 0], ["Pu", "9d", 0.5, 0, 0.5], ["Zr", "3b", 0, 0, 0.5], ["S", "6c", 0, 0, 0.2335], ["S", "18h", 0.1561, 0.8439, 0.5637]], "relaxed_in": "r²SCAN+rVV10", "starting_structure": "a calculated one from the Alexandria database"}, "values": {"filled_shells": {"Rb 4p": {"electrons_per_atom": 6.0, "centre_eV": -12.54, "lower_mark_eV": -13.4, "upper_mark_eV": -12.1}, "Pu 6d": {"electrons_per_atom": 2.0, "centre_eV": null, "lower_mark_eV": null, "upper_mark_eV": -3.0}, "Pu 5f": {"electrons_per_atom": 5.4, "centre_eV": -1.05, "lower_mark_eV": -2.4, "upper_mark_eV": -0.5}, "Zr 4d": {"electrons_per_atom": 2.5, "centre_eV": null, "lower_mark_eV": null, "upper_mark_eV": -1.6}, "S 3p": {"electrons_per_atom": 4.8, "centre_eV": -3.83, "lower_mark_eV": -5.0, "upper_mark_eV": -2.9}}, "states_at_the_fermi_level_per_eV_per_atom": 0.54, "mean_states_per_eV_per_atom_in_ranges_from_the_fermi_level": {"−1.5 to 0 eV": 0.6, "−0.3 to 0 eV": 0.19, "0 to 0.3 eV": 0.53, "0 to 1.5 eV": 0.53}, "shares_at_the_fermi_level_percent": {"Pu 5f": 69, "Zr 4d": 11, "Pu 6d": 11, "S 3p": 4, "the rest": 5}, "states_at_the_fermi_level_per_eV_per_atom_of_its_element": {"Pu 6d": 0.31, "Pu 5f": 1.98, "Zr 4d": 0.98, "S 3p": 0.045}}, "ground_state": {"method": "r²SCAN+rVV10", "program": "our DFT code", "energy_above_hull_meV_per_atom": 17, "magnetic_order": "ferromagnetic", "kind_of_order_is_decided_in_this_method": false}, "notes_on_the_results": {"notes": ["Part of Pu 6d lies far down, among the s bands, which pull its lower mark down to −13.7 eV, and can pull its centre too, which comes out at −5.93 eV, so neither is given as a value.", "Part of Zr 4d lies far down, among the s bands, which pull its lower mark down to −10.0 eV, and can pull its centre too, which comes out at −4.49 eV, so neither is given as a value.", "Within 1.5 eV of the Fermi level the density of states, per eV and atom and averaged over about 0.1 eV, is highest (1.46) at −0.65 eV. It stays above half of that from −0.78 to −0.53 eV. Within 1.5 eV of the Fermi level it is lowest (0.009) at −0.30 eV.", "The remaining notes are on the crystal's structure and ground state.", "The magnetic order is undecided, since the lowest states are too close to rank with confidence.", "Spin–orbit coupling takes the ground state's density of states at the Fermi level from 0.54 to 0.77 per eV per atom. So large a change may come from a sharp peak, and is then unreliable."]}, "run_times": {"this_property": ["Our DFT code, r²SCAN+rVV10 single point with density of states (16 atoms, 6×6×6 k-mesh, 10×10×10 k-mesh for the density of states, spin-polarised): 2.8 min on 16 vCPUs (Intel Xeon)."]}}